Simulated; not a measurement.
{"formula": "Ba6SbB3S12", "space_group": "P2_1/c", "property": "a calculation that gave no result", "of": "relaxed structure and ground state", "method": {"name": "vdW-DF-cx", "program": "VASP 6.6.1", "in_general": "The crystal is relaxed with density functional theory in VASP, a plane-wave PAW code, using vdW-DF-cx, a nonlocal van der Waals functional, with spin. DFT starts from a learned potential's guess (PET-MAD or PET-OMat) where that lies near the starting structure, and from the starting structure too where the guess goes far. A few collinear magnetic orders are tried wherever a moment survives, and the relaxation keeps the starting symmetry unless such an order lowers it. All this is at 0 K, for perfectly ordered crystals, without zero-point energy, spin–orbit coupling or a Hubbard U. VASP gives the energies, forces and stresses, and our own optimiser moves the atoms and the cell, with the stress corrected for the finite cutoff."}, "notes": ["Its times may leave out other runs that it had begun."], "structure": {"relaxed_in": null, "starting_structure": "a measured one from the Crystallography Open Database", "before_relaxation": {"space_group": "P2_1/c", "cell": {"a": 12.925, "b": 21.139, "c": 8.419, "beta": 101.74}, "sites": [["Ba", "4e", 0.0126, 0.159, 0.3737], ["Ba", "4e", 0.1091, 0.6313, 0.6559], ["Ba", "4e", 0.2638, 0.0829, 0.0563], ["Ba", "4e", 0.2687, 0.0124, 0.5466], ["Ba", "4e", 0.3694, 0.6373, 0.403], ["Ba", "4e", 0.4865, 0.667, 0.9672], ["Sb", "4e", 0.2602, 0.2471, 0.2368], ["B", "4e", 0.0562, 0.0051, 0.7679], ["B", "4e", 0.2359, 0.7206, 0.0245], ["B", "4e", 0.4715, 0.5309, 0.734], ["S", "4e", 0.0785, 0.0196, 0.2357], ["S", "4e", 0.0914, 0.0843, 0.7092], ["S", "4e", 0.1116, 0.2049, 0.0375], ["S", "4e", 0.1332, 0.7378, 0.3924], ["S", "4e", 0.1647, 0.5492, 0.3426], ["S", "4e", 0.2311, 0.6351, 0.0287], ["S", "4e", 0.2633, 0.1532, 0.4149], ["S", "4e", 0.3364, 0.5559, 0.7263], ["S", "4e", 0.3461, 0.7396, 0.6566], ["S", "4e", 0.4083, 0.2063, 0.1268], ["S", "4e", 0.4335, 0.4127, 0.3144], ["S", "4e", 0.4939, 0.5497, 0.2012]]}}, "notes_on_the_results": {"notes": ["It was stopped before it finished."]}, "run_times": {"this_calculation": ["The learned potential PET-MAD, first guess at the structure, which DFT may not use (88 atoms): 20 s on 4 vCPUs (AMD EPYC).", "VASP, vdW-DF-cx single point, 2 runs (88 atoms): 22 min (4 k-points, spin-polarised, light settings) and 50 min (12 k-points) on 32 vCPUs (AMD EPYC).", "The learned potential PET-OMat, finite-difference Hessian to precondition DFT's relaxation (88 atoms): 43 s on 4 vCPUs (AMD EPYC).", "VASP, vdW-DF-cx relaxation (88 atoms, 4 k-points, 6 steps): 97 min on 32 vCPUs (AMD EPYC).", "VASP, vdW-DF-cx single point with band energies, unfinished, 2 runs (88 atoms): 10 h (6 k-points) and 10 h (12 k-points) on 32 vCPUs (AMD EPYC).", "Together these used 730 vCPU-hours."]}}